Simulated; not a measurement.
{"formula": "Sr3OSe2", "space_group": "C2/c", "property": "relaxed structure and formation energy", "method": {"name": "r²SCAN+rVV10", "program": "dft"}, "notes": ["A learned potential took the relaxation's first steps, and DFT finished it. No distortion of lower symmetry was looked for, except any that an order of spins or orbitals brings, so the crystal may be unstable against one.", "The hull is built from a list of measured and predicted phases of these elements, in the same method. Most of those were relaxed by a learned potential and then loosely by DFT, which in a few left the potential's cell as it was.", "A label such as Sr1 counts that element's sites, in the structure's order.", "Our list of phases has no other structure of this formula, so none was compared.", "The gap in r²SCAN+rVV10 is typically 20 to 30% too narrow, by our tests."], "values": {"formation_energy_eV_per_atom": -2.497, "energy_above_hull_meV_per_atom": 109, "cohesive_energy_eV_per_atom": 4.84, "band_gap_eV": 3.17, "gap_is_direct": true, "least_direct_gap_eV": 3.17, "density_g_per_cm3": 4.41, "volume_Å3_per_atom": 27.4, "magnetic_order": "none", "dimensions_of_bonding": 3, "is_polar": false, "nearest_neighbours_Å": {"Sr–O": 2.32, "Sr–Se": 3.1}, "neighbours": {"Sr1": "2 O at 2.35 Å (175° apart) and 4 Se (2 at 3.27 and 2 at 3.32 Å)", "Sr2": "2 O at 2.35 Å (108° apart) and 4 Se (2 at 3.24 and 2 at 3.25 Å) [SrO₂Se₄ octahedron, angles 74 to 108°]", "Sr3": "1 O at 2.34 Å, 5 Se at 3.12 to 3.63 Å and 1 Sr at 3.57 Å [SrOSe₅ octahedron, uneven bonds, angles 68 to 103°]", "Sr4": "1 O at 2.32 Å and 5 Se at 3.10 to 3.51 Å [SrOSe₅ octahedron, uneven bonds, angles 79 to 101°]", "O": "4 Sr (1 at 2.32, 1 at 2.34 and 2 at 2.35 Å)", "Se1 and Se2": "7 Sr at 3.10 to 3.63 Å"}, "shortest_distances_of_other_pairs_Å": {"Sr–Sr": 3.54}, "lowest_mixture_of_other_formulas": [{"formula": "SrSe", "space_group": "Fm-3m", "share_of_atoms": 0.667, "formation_energy_eV_per_atom": -2.388, "structure_is_from": "the Materials Project"}, {"formula": "SrO", "space_group": "Fm-3m", "share_of_atoms": 0.333, "formation_energy_eV_per_atom": -3.043, "structure_is_from": "the Materials Project"}], "energy_above_that_mixture_meV_per_atom": 109}, "structure": {"cell": {"a": 6.661, "b": 13.423, "c": 14.751, "beta": 94.46}, "sites": [["Sr", "4e", 0, 0.0118, 0.25], ["Sr", "4e", 0, 0.4008, 0.25], ["Sr", "8f", 0.1862, 0.3255, 0.8684], ["Sr", "8f", 0.2348, 0.0963, 0.5325], ["O", "8f", 0.2225, 0.4959, 0.8391], ["Se", "8f", 0.22, 0.2074, 0.3451], ["Se", "8f", 0.2398, 0.1032, 0.9263]], "relaxed_in": "r²SCAN+rVV10", "before_relaxation": {"source": "a calculated one from the Alexandria database", "space_group": "C2/c", "cell": {"a": 6.831, "b": 13.52, "c": 14.852, "beta": 94.33}, "sites": [["Sr", "4e", 0, 0.0138, 0.25], ["Sr", "4e", 0, 0.401, 0.25], ["Sr", "8f", 0.1787, 0.3266, 0.8691], ["Sr", "8f", 0.2269, 0.0964, 0.533], ["O", "8f", 0.2236, 0.4965, 0.8384], ["Se", "8f", 0.222, 0.2078, 0.3447], ["Se", "8f", 0.2375, 0.1034, 0.926]]}}, "notes_on_the_results": {"notes": ["Through its 1 to 2 O and 4 to 5 Se, each Sr shares faces with 1 to 4 Sr, edges with 3 to 10 Sr, and corners with 10 to 12 Sr (Sr–Se/O–Sr 101 to 163°).", "The formation energy is relative to fcc Sr (ferromagnetic in r²SCAN+rVV10, unlike the real metal; the moments lower that metal by about 8 meV per Sr atom), O₂ molecules and trigonal Se.", "No moments survive from a start with parallel spins.", "The band gap is direct, at Γ."], "on_the_method": {"known_error": "On compounds with a large volume per atom in our tests, it missed measured formation enthalpies by 0.06 eV per atom and volumes by 1.7% on average. Its competing phases and elements may have used any of our builds. Put on one zero, their energies agreed within 0.13 meV per atom in nine of ten, but about one magnetic run in fifty ended in another state."}}, "run_times": {"relaxation_and_ground_state": ["The learned potential PET-MAD, first guess at the structure, which DFT may not use (24 atoms): 13 s on 4 vCPUs (AMD EPYC).", "r²SCAN+rVV10 single point, 2 runs (24 atoms): 14 s (75 k-points) and 17 s (16 k-points, spin-polarised) on 16 vCPUs (AMD EPYC).", "r²SCAN+rVV10 relaxation (24 atoms, 16 k-points, 5 steps): 15 s on 16 vCPUs (AMD EPYC).", "r²SCAN+rVV10 single point with band energies, 2 runs (24 atoms, 16 k-points): 11 s (bands at 13 k-points) and 20 s (bands at 34 k-points) on 16 vCPUs (AMD EPYC).", "Together these used 21 vCPU-minutes."]}}